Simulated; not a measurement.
{"formula": "Sr2PtH6", "space_group": "Cmce", "property": "spin–orbit splittings at the band edges", "method": {"name": "r²SCAN with spin–orbit coupling", "program": "dft", "known_error": "In our tests on 11 semiconductors with no atom heavier than tellurium, r²SCAN's split-off energies were typically 5% under the measured ones (in Carrier and Wei, arXiv:cond-mat/0403409), while its gaps are usually too narrow, and its spin splittings have had only one test against measurement (Sakano et al., arXiv:1205.3005)."}, "notes": ["The bands, and so the gap, were made self-consistent with spin–orbit coupling, with no atom moved.", "The crystal has an inversion, which with time reversal keeps every level twofold, so no band's spins are split.", "Coordinates of k are in the reciprocal axes of the conventional cell.", "The remaining notes are on the crystal's structure and ground state.", "The gap in r²SCAN is typically 20 to 30% too narrow, by our tests."], "values": {"r²SCAN_gap_without_the_coupling_eV": 1.52, "r²SCAN_gap_with_the_coupling_eV": 1.47, "valence_top_at": "near k = (0.01, 0.56, 0.01)", "conduction_bottom_at": "near k = (0, 0.46, 0)", "valence_spin_splitting_meV": 0, "valence_spin_splitting_coefficient_α_eV_Å": 0, "conduction_spin_splitting_meV": 0, "conduction_spin_splitting_coefficient_α_eV_Å": 0}, "structure": {"cell": {"a": 13.767, "b": 5.621, "c": 5.621}, "sites": [["Sr", "8d", 0.3544, 0, 0], ["Pt", "4a", 0, 0, 0], ["H", "8d", 0.1199, 0, 0], ["H", "8e", 0.25, 0.2494, 0.25], ["H", "8f", 0, 0.2119, 0.7878]], "relaxed_in": "r²SCAN", "starting_structure": "a calculated one from the Materials Project"}, "ground_state": {"method": "r²SCAN", "program": "dft", "energy_above_hull_meV_per_atom": 0, "magnetic_order": "none"}, "notes_on_the_results": {"notes": ["Without the coupling, neither edge is a threefold level that lies clear of the other bands, so no split-off energy is given."]}, "run_times": {"this_property": ["r²SCAN+SOC single point with band energies (18 atoms, 48 k-points, with a search for the band edges over many further k-points): 7 s on 16 vCPUs (AMD EPYC)."]}}